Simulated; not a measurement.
{"material": "amorphous Zr₀.₆Si₀.₄O₂ on monolayer WS₂", "family": "amorphous insulators on monolayer channels", "design": {"channel": "WS2", "host": "Zr", "guest": "Si", "share": 0.4, "nitrogen": 0}, "what": "one periodic stack of amorphous Zr₀.₆Si₀.₄O₂ and monolayer WS₂, with two interfaces", "formula": "W12Zr24H8O84S24Si16", "method": "A stack is periodic, with one perfect trigonal prismatic sheet of 12 formula units between the two faces of a film of the insulator. The film was melted and quenched alone by the learned potential PET-MAD, with every mass set to 25 u, and four hydrogens on each face, which extra anions balance (two H₂O in an oxide). Restraints kept it within 21 Å, the anions apart, and each hydrogen on an anion near its face. That potential, with D3's dispersion, laid the sheet on the film and set the stack's height. Then r²SCAN+rVV10 relaxed its atoms for up to about eight steps at Γ, and r²SCAN at one other k-point lined up the sheet and the film's middle by the potentials at their atoms. The insulator's edges are medians over 6 cells of the glass alone, which PET-MAD quenched and r²SCAN relaxed. They are from PBE0 with 1/ε∞ of exact exchange, in one snapshot of PET-MAD's zero-point and 300 K vibrations. The sheet is cut from the 2H crystal, as r²SCAN+rVV10 relaxes that. Its edges are the free sheet's in HSE06, each moved as spin–orbit coupling moves r²SCAN's. The code is our DFT code, but for the crystal, the spin–orbit shifts and the glass's ε∞, which are VASP's.", "check_against_measurements": {"summary": "This method failed its check, against 20 barriers for holes by photoemission on MoS₂ and WS₂ of one or more layers. A change of insulator was 1.31 eV off (root mean square), where 0.5 was allowed and predicting no change gives 1.28. The values were 1.0 eV off, and the worst, one each of TiO₂ and ZnO, 2.5 eV. Three changes of channel on silica were 0.95 eV off, against 0.57. Six conduction edges by internal photoemission were from 0.4 eV too low to 1.4 eV too high. These figures are from before hydrogen was tethered to the anions in the melt. The channel's gap, which the barrier for electrons subtracts, is unchecked, as are the density, the permittivity and the bonds.", "properties": {}}, "caveats": ["The barriers rest on the dipoles of the film's faces, which the potential and the assumed amount of hydrogen set, and the standard errors leave that out. The potential feels no long-range field, and nothing keeps a film unpolarised. So a stack's barriers are for the film's middle, between faces whose own can differ by 2 eV. An insulator that is grown on a sheet may meet it quite differently, and its screening of the sheet's gap isn't included.", "A stack has a gap if r²SCAN gives it over 0.3 eV at its one k-point. The others are averaged in, and the mean is unsound if they are the majority.", "By our own rule, a cell is partly crystallised if its cations' strongest Bragg peak is over half a perfect crystal's. Glassy ones have 0.15 to 0.4 of it, and some lie between.", "The hybrid's gaps of these glasses can miss those of real films by about 2 eV either way. Silica's is 9.9 eV against a measured 8.9 (Afanas'ev and Stesmans, 2000).", "The quick quench leaves defects in some films, such as molecules of water, or silicon with under four anions."], "against_photoemission": "This very pair wasn't compared. In the check's ZrO₂ on monolayer WS₂, the barrier for holes is 0.57 eV below one group's measured value. This design may miss by another amount.", "this_stack": {"electron_barrier_ev": 1.074, "hole_barrier_ev": 3.56, "r2scan_gap_at_one_k_point_ev": 2.483}, "mean_of_all_stacks": {"electron_barrier_ev": 1.64, "hole_barrier_ev": 2.997, "percent_with_a_gap": 100.0}, "partly_crystallised": false, "strongest_bragg_peak_of_the_cations": 0.352, "closest_pair_across_without_hydrogen": {"atoms": "S–O", "angstrom": 2.98}, "hydrogens_on_no_anion": 0, "oxygens_with_two_or_more_hydrogens": 0, "silicons_with_under_four_anions": 0, "quench_ps": 14.4, "structure_from_learned_potential": {"lattice_angstrom": [[10.97, 0.0, 0.0], [-5.485, 9.5, 0.0], [0.0, 0.0, 27.371]], "sites_fractional": [["W", 0.173, 0.6536, 0.0541], ["S", 0.8404, 0.3202, 0.9965], ["S", 0.8411, 0.3204, 0.1106], ["W", 0.3402, 0.9868, 0.0539], ["S", 0.0071, 0.6541, 0.997], ["S", 0.0066, 0.6531, 0.1111], ["W", 0.1741, 0.1539, 0.0536], ["S", 0.8415, 0.8212, 0.9975], ["S", 0.8397, 0.82, 0.1115], ["W", 0.3424, 0.487, 0.0529], ["S", 0.0065, 0.1524, 0.9968], ["S", 0.0082, 0.1551, 0.111], ["W", 0.5073, 0.8201, 0.0538], ["S", 0.1737, 0.4874, 0.9965], ["S", 0.1754, 0.486, 0.1092], ["W", 0.5073, 0.3202, 0.0533], ["S", 0.1735, 0.9865, 0.9971], ["S", 0.1744, 0.9881, 0.1111], ["W", 0.6742, 0.6539, 0.0538], ["S", 0.3407, 0.3193, 0.996], ["S", 0.3411, 0.321, 0.1103], ["W", 0.8414, 0.9871, 0.0546], ["S", 0.5091, 0.6556, 0.9963], ["S", 0.5073, 0.6538, 0.1105], ["W", 0.6742, 0.1537, 0.0535], ["S", 0.3389, 0.8192, 0.9977], ["S", 0.3404, 0.82, 0.111], ["W", 0.8405, 0.4869, 0.0538], ["S", 0.507, 0.1523, 0.9966], ["S", 0.5077, 0.1541, 0.1105], ["W", 0.007, 0.8204, 0.0544], ["S", 0.6747, 0.4875, 0.9966], ["S", 0.6736, 0.487, 0.1107], ["W", 0.0067, 0.3193, 0.0533], ["S", 0.6762, 0.987, 0.9975], ["S", 0.6732, 0.9873, 0.1108], ["Zr", 0.6067, 0.0419, 0.459], ["Zr", 0.7453, 0.9054, 0.2759], ["O", 0.8344, 0.6718, 0.3403], ["Si", 0.4717, 0.4388, 0.7084], ["O", 0.7856, 0.1468, 0.7191], ["O", 0.7808, 0.0678, 0.3317], ["O", 0.6837, 0.8917, 0.4533], ["Zr", 0.7978, 0.5492, 0.7533], ["O", 0.8394, 0.6939, 0.6958], ["Zr", 0.7755, 0.258, 0.5697], ["O", 0.7461, 0.4097, 0.672], ["Si", 0.2747, 0.7206, 0.6186], ["O", 0.2026, 0.0627, 0.6728], ["Si", 0.0165, 0.8561, 0.5679], ["O", 0.8597, 0.4165, 0.7921], ["Si", 0.2763, 0.335, 0.5451], ["O", 0.066, 0.5061, 0.4399], ["O", 0.0478, 0.3203, 0.6952], ["O", 0.3205, 0.0888, 0.879], ["O", 0.3475, 0.8611, 0.8247], ["O", 0.4536, 0.5312, 0.3528], ["O", 0.3233, 0.6995, 0.4055], ["O", 0.1861, 0.7469, 0.4751], ["Si", 0.3165, 0.8234, 0.5143], ["Si", 0.6775, 0.3714, 0.4293], ["O", 0.421, 0.8623, 0.7325], ["O", 0.6587, 0.704, 0.2582], ["O", 0.2124, 0.6218, 0.7731], ["O", 0.1289, 0.6008, 0.6406], ["O", 0.5492, 0.9805, 0.3862], ["O", 0.6195, 0.1754, 0.3118], ["Zr", 0.1802, 0.2255, 0.6674], ["O", 0.4865, 0.59, 0.695], ["O", 0.7351, 0.8128, 0.8916], ["O", 0.2438, 0.7165, 0.5595], ["Zr", 0.8105, 0.9526, 0.5166], ["O", 0.3495, 0.2369, 0.5327], ["O", 0.6687, 0.7981, 0.3509], ["Zr", 0.4377, 0.7225, 0.3467], ["Si", 0.2902, 0.0723, 0.5215], ["O", 0.0828, 0.7329, 0.2825], ["O", 0.8563, 0.2096, 0.624], ["O", 0.9169, 0.3423, 0.5108], ["O", 0.389, 0.9951, 0.5213], ["Zr", 0.4642, 0.0433, 0.8627], ["Zr", 0.8423, 0.8419, 0.6527], ["O", 0.792, 0.4898, 0.4665], ["Si", 0.5457, 0.7134, 0.655], ["O", 0.9716, 0.7397, 0.5266], ["Zr", 0.0082, 0.2889, 0.4557], ["O", 0.9743, 0.5581, 0.718], ["O", 0.9924, 0.041, 0.8269], ["O", 0.8746, 0.4169, 0.2961], ["O", 0.3123, 0.8751, 0.6355], ["O", 0.6626, 0.7079, 0.6202], ["O", 0.6574, 0.8649, 0.6813], ["Zr", 0.5063, 0.6609, 0.5038], ["O", 0.7781, 0.0179, 0.2174], ["O", 0.1642, 0.318, 0.5025], ["O", 0.0256, 0.1803, 0.3849], ["O", 0.4516, 0.5527, 0.4452], ["O", 0.5723, 0.4236, 0.4088], ["O", 0.3074, 0.3388, 0.7218], ["O", 0.2783, 0.2404, 0.2771], ["O", 0.1687, 0.2551, 0.8777], ["O", 0.4151, 0.7075, 0.6255], ["Zr", 0.9591, 0.5557, 0.5057], ["Zr", 0.8269, 0.8474, 0.828], ["O", 0.6234, 0.0791, 0.8049], ["O", 0.5995, 0.2221, 0.4588], ["O", 0.7125, 0.0678, 0.5305], ["Si", 0.2863, 0.7929, 0.7727], ["O", 0.2764, 0.6234, 0.3061], ["Zr", 0.0786, 0.5112, 0.2781], ["Zr", 0.0987, 0.1767, 0.3099], ["Zr", 0.9343, 0.581, 0.6475], ["O", 0.1966, 0.8569, 0.7471], ["Zr", 0.0279, 0.8261, 0.3397], ["Si", 0.1707, 0.6693, 0.4208], ["O", 0.1016, 0.7297, 0.3841], ["O", 0.9501, 0.9017, 0.3996], ["O", 0.6415, 0.2361, 0.8795], ["O", 0.1789, 0.0409, 0.3509], ["Zr", 0.1413, 0.0892, 0.4168], ["Zr", 0.0451, 0.4455, 0.7546], ["O", 0.8041, 0.1544, 0.4331], ["O", 0.6981, 0.8605, 0.7826], ["O", 0.1753, 0.9827, 0.5632], ["O", 0.95, 0.9675, 0.2956], ["Zr", 0.6469, 0.5931, 0.3163], ["O", 0.0874, 0.548, 0.2082], ["Zr", 0.8176, 0.9759, 0.3949], ["O", 0.5383, 0.8996, 0.2973], ["O", 0.2265, 0.0325, 0.468], ["O", 0.2927, 0.2967, 0.4063], ["Si", 0.0203, 0.1905, 0.8475], ["O", 0.8871, 0.1738, 0.8794], ["O", 0.5874, 0.4566, 0.7482], ["Zr", 0.6296, 0.964, 0.7458], ["O", 0.6991, 0.7452, 0.5227], ["Zr", 0.7833, 0.2453, 0.8377], ["O", 0.5148, 0.1516, 0.6909], ["O", 0.8837, 0.4832, 0.5773], ["O", 0.6032, 0.2424, 0.5999], ["O", 0.9187, 0.9299, 0.5775], ["O", 0.3975, 0.499, 0.5472], ["O", 0.505, 0.9366, 0.912], ["O", 0.0735, 0.3265, 0.2837], ["O", 0.2055, 0.2883, 0.5993], ["Si", 0.4353, 0.4421, 0.4038], ["Zr", 0.3191, 0.9819, 0.6926], ["Si", 0.7238, 0.3453, 0.3214], ["O", 0.4886, 0.3628, 0.6583], ["O", 0.8458, 0.6871, 0.8051], ["O", 0.0219, 0.2972, 0.8046], ["Si", 0.8993, 0.1821, 0.6775], ["O", 0.6274, 0.4078, 0.302], ["Si", 0.6188, 0.0394, 0.3321], ["O", 0.7534, 0.3596, 0.3806], ["O", 0.4544, 0.8202, 0.4966], ["O", 0.9684, 0.0691, 0.4717], ["O", 0.9517, 0.065, 0.6721], ["Si", 0.5882, 0.2892, 0.6552], ["O", 0.9895, 0.7806, 0.6215], ["H", 0.0847, 0.7576, 0.2487], ["H", 0.1341, 0.5233, 0.1836], ["H", 0.3469, 0.2141, 0.2857], ["H", 0.79, 0.0991, 0.2004], ["H", 0.2694, 0.1392, 0.8794], ["H", 0.1934, 0.3343, 0.8987], ["H", 0.4532, 0.8364, 0.9073], ["H", 0.7088, 0.8728, 0.9088]]}, "structure_after_r2scan": {"lattice_angstrom": [[10.97, 0.0, 0.0], [-5.485, 9.5, 0.0], [0.0, 0.0, 27.371]], "sites_fractional": [["W", 0.1585, 0.5802, 0.0562], ["S", 0.8253, 0.247, 0.9988], ["S", 0.8258, 0.247, 0.1134], ["W", 0.3259, 0.914, 0.0561], ["S", 0.9921, 0.5805, 0.9988], ["S", 0.9919, 0.5804, 0.1135], ["W", 0.1593, 0.0807, 0.056], ["S", 0.8261, 0.747, 0.9991], ["S", 0.8261, 0.7471, 0.1139], ["W", 0.3264, 0.4138, 0.056], ["S", 0.9921, 0.0797, 0.9986], ["S", 0.9931, 0.0805, 0.1135], ["W", 0.4925, 0.7469, 0.0561], ["S", 0.1588, 0.4132, 0.9987], ["S", 0.1591, 0.413, 0.113], ["W", 0.4926, 0.2476, 0.0563], ["S", 0.159, 0.9137, 0.9988], ["S", 0.1593, 0.9141, 0.1136], ["W", 0.6595, 0.5807, 0.0564], ["S", 0.3262, 0.2473, 0.9987], ["S", 0.3257, 0.2472, 0.1135], ["W", 0.8263, 0.9137, 0.0565], ["S", 0.4932, 0.5807, 0.9988], ["S", 0.4924, 0.5805, 0.1136], ["W", 0.6589, 0.0803, 0.0562], ["S", 0.3249, 0.7462, 0.9992], ["S", 0.3258, 0.7471, 0.1134], ["W", 0.8256, 0.4139, 0.0562], ["S", 0.4925, 0.0817, 0.9993], ["S", 0.4924, 0.0805, 0.1136], ["W", 0.9925, 0.7471, 0.0563], ["S", 0.6591, 0.4141, 0.9988], ["S", 0.6593, 0.414, 0.1137], ["W", 0.9919, 0.2461, 0.056], ["S", 0.6602, 0.914, 0.9993], ["S", 0.6588, 0.9133, 0.1136], ["Zr", 0.6076, 0.064, 0.4541], ["Zr", 0.7877, 0.9531, 0.2773], ["O", 0.8627, 0.6991, 0.3472], ["Si", 0.4601, 0.4509, 0.7066], ["O", 0.7752, 0.155, 0.7202], ["O", 0.7989, 0.1026, 0.3352], ["O", 0.6757, 0.9082, 0.4478], ["Zr", 0.7853, 0.554, 0.7507], ["O", 0.8326, 0.7045, 0.693], ["Zr", 0.7691, 0.2761, 0.5681], ["O", 0.7361, 0.4257, 0.6705], ["Si", 0.2666, 0.7352, 0.6174], ["O", 0.1936, 0.0795, 0.6673], ["Si", 0.0052, 0.8757, 0.5658], ["O", 0.8481, 0.4224, 0.7896], ["Si", 0.2713, 0.3596, 0.5439], ["O", 0.085, 0.5347, 0.4453], ["O", 0.0345, 0.3314, 0.6936], ["O", 0.3202, 0.0924, 0.8845], ["O", 0.3343, 0.8755, 0.8226], ["O", 0.4834, 0.576, 0.3504], ["O", 0.3515, 0.7166, 0.4162], ["O", 0.1987, 0.7866, 0.4742], ["Si", 0.3182, 0.8573, 0.5175], ["Si", 0.6864, 0.3935, 0.4245], ["O", 0.4107, 0.8772, 0.7309], ["O", 0.7198, 0.7544, 0.2592], ["O", 0.2005, 0.6372, 0.7709], ["O", 0.1196, 0.6157, 0.6385], ["O", 0.5484, 0.0003, 0.3803], ["O", 0.6393, 0.207, 0.3075], ["Zr", 0.1678, 0.2411, 0.664], ["O", 0.4762, 0.6039, 0.6955], ["O", 0.7528, 0.829, 0.8915], ["O", 0.2409, 0.7332, 0.5577], ["Zr", 0.7859, 0.9589, 0.516], ["O", 0.3598, 0.2729, 0.5416], ["O", 0.6981, 0.833, 0.3507], ["Zr", 0.4687, 0.768, 0.3507], ["Si", 0.2941, 0.1085, 0.5276], ["O", 0.1041, 0.77, 0.2824], ["O", 0.8383, 0.2203, 0.6241], ["O", 0.9209, 0.3638, 0.5116], ["O", 0.3766, 0.0189, 0.5349], ["Zr", 0.4593, 0.0424, 0.8661], ["Zr", 0.8309, 0.8527, 0.6513], ["O", 0.7977, 0.51, 0.4633], ["Si", 0.5355, 0.7248, 0.6544], ["O", 0.9712, 0.7616, 0.5242], ["Zr", 0.0078, 0.3067, 0.456], ["O", 0.9639, 0.568, 0.7157], ["O", 0.9893, 0.0514, 0.8154], ["O", 0.8998, 0.4445, 0.2942], ["O", 0.3032, 0.8903, 0.6338], ["O", 0.6513, 0.7151, 0.6203], ["O", 0.6482, 0.877, 0.6801], ["Zr", 0.4756, 0.6767, 0.4919], ["O", 0.8232, 0.0721, 0.2212], ["O", 0.1685, 0.3137, 0.4952], ["O", 0.0383, 0.2076, 0.3925], ["O", 0.4426, 0.533, 0.4445], ["O", 0.5805, 0.4391, 0.3999], ["O", 0.2947, 0.3498, 0.7189], ["O", 0.3045, 0.2559, 0.2736], ["O", 0.1573, 0.2494, 0.8746], ["O", 0.4048, 0.7205, 0.6261], ["Zr", 0.9606, 0.5766, 0.5051], ["Zr", 0.8245, 0.8583, 0.8255], ["O", 0.6122, 0.0854, 0.8046], ["O", 0.6021, 0.2439, 0.4539], ["O", 0.7063, 0.091, 0.5273], ["Si", 0.2748, 0.8084, 0.7704], ["O", 0.3034, 0.6794, 0.3134], ["Zr", 0.1092, 0.55, 0.2829], ["Zr", 0.1562, 0.2273, 0.3177], ["Zr", 0.9261, 0.598, 0.6458], ["O", 0.1853, 0.872, 0.744], ["Zr", 0.0571, 0.8556, 0.3437], ["Si", 0.1955, 0.6955, 0.4245], ["O", 0.1341, 0.7492, 0.3823], ["O", 0.9732, 0.9302, 0.4038], ["O", 0.6392, 0.2349, 0.8815], ["O", 0.2046, 0.0616, 0.3595], ["Zr", 0.1528, 0.1165, 0.4215], ["Zr", 0.0352, 0.4575, 0.7535], ["O", 0.806, 0.1743, 0.4319], ["O", 0.6846, 0.866, 0.7832], ["O", 0.152, 0.0189, 0.5594], ["O", 0.9848, 0.0188, 0.305], ["Zr", 0.6845, 0.636, 0.3167], ["O", 0.1387, 0.5647, 0.2134], ["Zr", 0.8367, 0.0033, 0.396], ["O", 0.5701, 0.9301, 0.2944], ["O", 0.2665, 0.0903, 0.4702], ["O", 0.2996, 0.3186, 0.3831], ["Si", 0.0145, 0.1938, 0.842], ["O", 0.8738, 0.1623, 0.8725], ["O", 0.5742, 0.4638, 0.7462], ["Zr", 0.618, 0.9703, 0.7461], ["O", 0.6578, 0.753, 0.5205], ["Zr", 0.7762, 0.2504, 0.8365], ["O", 0.5041, 0.1694, 0.6879], ["O", 0.8764, 0.5022, 0.5755], ["O", 0.5968, 0.2625, 0.5971], ["O", 0.8921, 0.9313, 0.5757], ["O", 0.3677, 0.5293, 0.5413], ["O", 0.4921, 0.9213, 0.9111], ["O", 0.1248, 0.3806, 0.2996], ["O", 0.1891, 0.3135, 0.5963], ["Si", 0.4447, 0.46, 0.3945], ["Zr", 0.3086, 0.9995, 0.6902], ["Si", 0.7468, 0.3767, 0.3182], ["O", 0.4796, 0.3816, 0.6552], ["O", 0.8373, 0.6957, 0.8012], ["O", 0.0207, 0.3134, 0.8038], ["Si", 0.8854, 0.1922, 0.677], ["O", 0.6582, 0.4483, 0.2988], ["Si", 0.6371, 0.0707, 0.3288], ["O", 0.7715, 0.3843, 0.3779], ["O", 0.4599, 0.8651, 0.4976], ["O", 0.9507, 0.074, 0.4741], ["O", 0.9401, 0.0775, 0.6696], ["Si", 0.5788, 0.3073, 0.6523], ["O", 0.9856, 0.8002, 0.6191], ["H", 0.1462, 0.8184, 0.2523], ["H", 0.164, 0.5177, 0.1891], ["H", 0.3955, 0.2646, 0.2696], ["H", 0.8279, 0.1443, 0.2001], ["H", 0.2725, 0.146, 0.8824], ["H", 0.1794, 0.3222, 0.8984], ["H", 0.4333, 0.8203, 0.91], ["H", 0.7203, 0.8813, 0.9106]]}, "definitions": "The barrier for holes is the channel's valence edge less the insulator's, and that for electrons is the insulator's conduction edge less the channel's. By our own rule, the glass's valence edge passes over one filled level for every 20 anions, which in oxides usually puts it 0.2 to 0.7 eV under the highest, and with nitrogen can put it further. Its conduction edge passes over up to as many empty levels that are spread over fewer than ten atoms.", "run_times": ["r²SCAN and HSE06 on the channel in our DFT code, 2 runs (3 to 12 atoms): 22 to 28 s each on 16 vCPUs (AMD EPYC, Intel Xeon).", "melt, quench and vibrations of the glass with PET-MAD, 6 runs (105 atoms): 1,181 to 1,304 s each on 4 vCPUs (Intel Xeon).", "r²SCAN relaxation of the glass in our DFT code, 6 runs (105 atoms): 92 to 478 s each on 16 vCPUs (AMD EPYC, Intel Xeon).", "levels of the glass in our DFT code, once with HSE06 and twice with dielectric-dependent PBE0, 6 runs (105 atoms): 206 to 408 s each on 16 vCPUs (AMD EPYC, Intel Xeon).", "melt and quench of the film with PET-MAD, 16 runs (132 atoms): 2,262 to 4,418 s each on 4 vCPUs (AMD EPYC).", "relaxation of the sheet on the film with PET-MAD and D3, 16 runs (168 atoms): 488 to 730 s each on 4 vCPUs (AMD EPYC).", "r²SCAN+rVV10 relaxation of the stack in our DFT code, 16 runs (168 atoms): 62 to 149 s each on 16 vCPUs (AMD EPYC)."]}